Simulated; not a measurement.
{"step": "SiCl2OCH(CH2N(CH3)2)(CH3)* → SiClOCH(CH2N(CH3)2)(CH3)* + Cl*", "face": "NiSi(010)", "about": "Part of a network of reactions for the thermal atomic layer deposition of NiSi on itself. The slab was cut from the crystal at rev-vdW-DF2's lattice (a = 5.156, b = 3.364, c = 5.600 Å), and is 6.7 Å thick, with its lowest 40% of atoms held and Ni and Si outermost. In rev-vdW-DF2 its surface energy is 16% above that of the lowest face that was tried, (111), at chemical potentials midway between those of the film's equilibria with its two neighbouring solids. In rev-vdW-DF2's tests of this slab with Cl, CO and an adatom, a finer k-mesh than the energies' moved an energy of adsorption by up to 0.01 eV (0.9%), a wider cell (where the site was the same) by 0.05 eV (3.9%), and more held layers by 0.03 eV (2.3%), where the percentages are of those energies' mean size. Large adsorbates in the wide cell also shift the top atoms sideways, by up to 0.5 Å, which those tests don't cover. ", "method": "Plane-wave PAW DFT in our DFT code. rev-vdW-DF2 made the structures and vibrations, from starts that learned potentials proposed, and r²SCAN+rVV10, optB88-vdW and RPBE are single points on those structures. optB88-vdW is close kin to rev-vdW-DF2, so their agreement shows little, and RPBE has no dispersion, so it binds large fragments too weakly. A star marks what is adsorbed. Each fragment is alone in its cell on a clean face, where a film that grows is crowded and rough. Energies are electronic, with no zero-point energy unless they say so. The slab is Ni60Si60, with its lowest 48 atoms held, in a cell of 1.73 nm² by 25 Å, with a dipole correction. Its k-mesh is 2×2 shifted for structures and 3×3 shifted for energies, which are extrapolated from a Gaussian smearing of 0.2 eV. Each energy had a search for lower electronic states. rev-vdW-DF2's also tested for a magnet, and the other methods have spin only where it found one. Wavenumbers are with the slab held still, so by the reduced mass the stretch of a bond to one of its atoms is too low, by up to about half where that atom is much the lighter. Reactants and products are each at their lowest found, and apart, from runs that aren't among those timed here. Atoms count as bonded within 1.22 times the sum of their covalent radii plus 0.1 Å, and hollows of different stacking aren't told apart.", "search": "The learned potential PET-MAD began 18 scans and 40 guesses with the bonds half made, and refined the lowest, which it also tried at 24 other places. Another learned potential climbed from 32 copies of the lowest tops. DFT tried 3 of the lowest paths, and a lower one may exist. Moves between sites and conformers are taken to be faster than the step. One calculator jumped between all these structures, which is the likely cause of any warning on its trajectory's energy.", "known_errors": ["Against 15 barriers of small molecules on Ru, Rh, Ir and NiAl, derived from measurements (three are those of functionals that match molecular beams, one of them RPBE), the mean absolute error was 0.41 eV (46% of the mean size) in rev-vdW-DF2, 0.50 (55%) in r²SCAN+rVV10, 0.35 (39%) in optB88-vdW and 0.16 (18%) in RPBE. On average rev-vdW-DF2 put the 7 from the gas 0.56 eV (77%) too low, the 5 splittings on the surface 0.29 eV (31%) too low and the 3 recombinations 0.28 eV (22%) too high. In rev-vdW-DF2, 29 differences between them of over 0.2 eV (0.87 on average) were 58% off, and 86% had the right sign. So rev-vdW-DF2 missed our pass mark (0.2 eV and 25%, with differences under 50% off and 85% right in sign). RPBE met it. Trends between faces are barely tested. No measured case had a halogen, a precursor or a large ligand, or was on Mo or a silicide.", "A random 162 steps were searched again on PET-MAD alone, about three times as hard and from another seed. In rev-vdW-DF2 its top was over 0.1 eV lower (about 14% of a typical barrier) in 24, and that much higher in 11. Only 10 of the lower ones were converged saddles that lead to the products, and those were at most 0.5 eV lower.", "As a test of the program alone, VASP made r²SCAN+rVV10 single points on the same structures for 1099 steps of smaller fragments without spin. Its barriers differed from our DFT code's by a mean 0.004 eV (0.6% of their mean size), and by at most 0.03."], "outcome": "The top is a saddle that was converged on DFT's forces, with a negative curvature along its mode. DFT relaxations from its two sides gave the structures before and after it. Those could stop at 0.05 eV/Å, so either may be a shelf and no true minimum.", "top_above_the_reactants_eV": {"rev-vdW-DF2": 0.6, "r²SCAN+rVV10": 0.67, "optB88-vdW": 0.61, "RPBE": 0.47, "range": "0.20 eV, 34% of their mean size (0.07 eV without RPBE)"}, "reaction_energy_eV": {"rev-vdW-DF2": -0.12, "r²SCAN+rVV10": -0.26, "optB88-vdW": -0.18, "signs": "differ, but only by RPBE's"}, "rates": {"about": "By transition-state theory, at kT/h over the highest in free energy of the top and the two sides, with no tunnelling, diffusion or count of equivalent paths. Where two fragments meet, a constant is per site, and is to be multiplied by both coverages. The adsorbate's atoms vibrate harmonically on a rigid slab, with imaginary modes and those under 50 cm⁻¹ raised to that, which understates the entropy of what is loosely bound.", "°C": [200, 300, 400], "forward": {"rev-vdW-DF2_zero_point_change_to_the_top_eV": -0.02, "rev-vdW-DF2_prefactor_over_the_top_at_300_°C_per_s": "1.2e+13", "log10_rate_constant_per_s": {"rev-vdW-DF2": [6.8, 7.9, 8.7], "r²SCAN+rVV10": [6.1, 7.3, 8.2], "optB88-vdW": [6.7, 7.8, 8.6], "RPBE": [8.1, 9.0, 9.7], "range": [2.0, 1.7, 1.5], "range_without_RPBE": [0.7, 0.6, 0.5]}}, "backward": {"rev-vdW-DF2_zero_point_change_to_the_top_eV": 0.01, "rev-vdW-DF2_prefactor_over_the_top_at_300_°C_per_s": "3.3e+12", "log10_rate_constant_per_s": {"rev-vdW-DF2": [4.7, 6.1, 7.1], "r²SCAN+rVV10": [2.4, 4.2, 5.4], "optB88-vdW": [3.9, 5.4, 6.5], "RPBE": [9.4, 10.0, 10.3], "range": [7.0, 5.8, 4.9], "range_without_RPBE": [2.3, 1.9, 1.7]}}}, "in_rev-vdW-DF2": {"apart": {"SiCl2OCH(CH2N(CH3)2)(CH3)*": "N to 1 Si; O to 1 Si; Si to 1 Si", "SiClOCH(CH2N(CH3)2)(CH3)*": "N to 1 Si; Si to 2 Si", "Cl*": "Cl to 1 Si"}, "along_the_path": {"before": {"eV_against_the_top_on_the_structures_mesh": -0.44, "parting_Si20–Cl21_Å": 2.11, "bonded": "N to 1 Si; Si to 1 Si"}, "top": {"eV_against_the_top_on_the_structures_mesh": 0.0, "parting_Si20–Cl21_Å": 2.5, "bonded": "N to 1 Si; O to 1 Ni; Si to 1 Ni and 1 Si; Cl to 1 Si"}, "after": {"eV_against_the_top_on_the_structures_mesh": -0.43, "parting_Si20–Cl21_Å": 3.71, "bonded": "N to 1 Si; O to 1 Ni; Si to 2 Ni and 1 Si; Cl to 1 Si"}}, "at_the_top": {"bonds_to_the_slab_Å": {"N10–Si(s)": [2.12], "O19–Ni(s)": [2.16], "Si20–Si(s)": [2.29], "Si20–Ni(s)": [2.69], "Cl21–Si(s)": [2.43]}, "own_bonds_Å": {"C1–C5": 1.53, "C5–C7": 1.52, "C7–N10": 1.5, "N10–C11": 1.49, "N10–C15": 1.49, "C5–O19": 1.45, "O19–Si20": 1.69, "Si20–Cl21": 2.5, "Si20–Cl22": 2.08}, "bader_charge_e": -0.71, "bader_charges_e": {"C1": 0.02, "C5": 0.46, "C7": 0.27, "N10": -1.09, "C11": 0.26, "C15": 0.26, "O19": -1.34, "Si20": 1.48, "Cl21": -0.65, "Cl22": -0.74}, "work_function_eV": {"clean": 5.02, "with_it": 4.03}, "d_band_centre_of_the_bonded_atoms_when_clean_eV": -1.77, "largest_move_of_a_slab_atom_Å": 0.54, "wavenumbers_cm-1": "147i 45 49 75 86 104 128 142 149 160 177 196 202 204 224 233 256 304 314 337 379 426 464 492 509 542 669 800 883 890 924 967 998 1019 1070 1075 1110 1155 1167 1207 1282 1290 1332 1356 1366 1383 1393 1409 1417 1421 1436 1439 1450 1454 2893 2899 2925 2934 2951 2955 2976 2994 3006 3016 3062 3089", "structure_Å": "C1 0.00 0.00 3.98; H2 0.35 0.51 4.89; H3 -0.47 0.74 3.31; H4 -0.76 -0.74 4.27; C5 1.17 -0.67 3.26; H6 1.61 -1.46 3.89; C7 2.19 0.40 2.93; H8 1.69 1.21 2.37; H9 2.54 0.81 3.89; N10 3.41 0.04 2.13; C11 4.09 -1.16 2.67; H12 5.02 -1.32 2.10; H13 3.45 -2.04 2.56; H14 4.33 -1.01 3.73; C15 4.34 1.19 2.30; H16 3.84 2.12 1.97; H17 5.24 1.03 1.69; H18 4.62 1.28 3.36; O19 0.70 -1.30 2.04; Si20 -0.02 -2.81 1.81; Cl21 2.14 -3.97 2.30; Cl22 -0.98 -3.32 3.59; Si(s) 2.86 -0.14 0.09; Ni(s) 0.59 -0.42 0.07; Si(s) -0.61 -4.01 -0.04; Ni(s) -1.65 -1.80 -0.08; Si(s) 3.03 -3.99 0.03"}}, "notes": ["Whatever has over nine atoms other than H is in a wider cell than the rest. Each energy is taken against its own cell's clean slab."], "doubts": ["Some of these results are doubtful; see the notes after them."], "notes_on_the_results": {"doubts": ["SiCl2OCH(CH2N(CH3)2)(CH3)* moves distant atoms of the slab by up to 0.41 Å, so its energy may include a change of the face itself.", "The top moves distant atoms of the slab by up to 0.49 Å, so its energy may include a change of the face itself."]}, "run_times": ["a search for a fragment's poses with the learned potential PET-MAD (142 atoms): 1,279 s on 16 vCPUs (AMD EPYC).", "a search for a step's saddles with the learned potential PET-MAD (142 atoms): 823 s on 16 vCPUs (Intel Xeon).", "rev-vdW-DF2 search for a saddle and its ends in our DFT code, with the learned potential PET-MAD choosing the steps (142 atoms): 6,056 s on 16 vCPUs (Intel Xeon).", "rev-vdW-DF2 relaxation of a slab in our DFT code (120 atoms): 128 s on 16 vCPUs (Intel Xeon).", "rev-vdW-DF2 single point on a slab in our DFT code, with a search for lower electronic states, 3 runs (120 to 142 atoms): 95 to 1,362 s each on 16 vCPUs (Intel Xeon).", "r²SCAN+rVV10 single point on a slab in our DFT code, with a search for lower electronic states, 2 runs (120 to 142 atoms): 413 to 472 s each on 16 vCPUs (AMD EPYC, Intel Xeon).", "optB88-vdW single point on a slab in our DFT code, with a search for lower electronic states, 2 runs (120 to 142 atoms): 124 to 194 s each on 16 vCPUs (AMD EPYC, Intel Xeon).", "RPBE single point on a slab in our DFT code, with a search for lower electronic states, 2 runs (120 to 142 atoms): 89 to 119 s each on 16 vCPUs (AMD EPYC, Intel Xeon).", "searches for saddles and their ends with a learned potential, and not DFT (142 atoms): 12 s on one shared H100.", "rev-vdW-DF2 force constants of an adsorbate by finite differences in our DFT code, 4 runs (142 atoms): 1,059 to 2,778 s each on 16 vCPUs (AMD EPYC, Intel Xeon)."]}